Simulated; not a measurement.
{"formula": "Ru2HfSi", "space_group": "Fm-3m", "property": "point defect", "of": {"defect": "As on Si's site"}, "method": {"name": "r²SCAN supercell at one k-point, searched from several starting structures in PBEsol, corrected for its size, and set against HSE06's band edges", "program": "VASP 6.6.1, with our DFT code for the band edges and the permittivity, and pydefect 0.10.1 for the correction"}, "notes": ["Only the nearest neighbours are listed, so longer bonds may be left out.", "The remaining notes are on the crystal's structure and ground state.", "In an intermetallic compound, boride, carbide or silicide of a transition metal, the gap in r²SCAN can be too wide as well as too narrow."], "caution": "Some of these results are doubtful; see the notes after them.", "values": {"host_band_gap_eV": 0.84, "stable_charges": [1, 0], "transition_levels": [{"charges": "+1/0", "above_valence_band_eV": 0.84, "below_conduction_band_eV": 0.0, "kind": "shallow donor"}], "formation_energy_with_fermi_level_at_valence_band_top_eV": {"+1": 0.57, "0": 1.41}, "formation_energy_with_fermi_level_in_mid_gap_eV": 0.99, "growth_for_these_energies": {"favours_the_defect": "most", "chemical_potentials_from_elements_at_0_K_eV": {"As": -0.87, "Si": -1.65}, "in_equilibrium_with": ["elemental Ru", "solid HfRu from the Materials Project", "solid Hf₄Ru₇As₆ from Alexandria"]}}, "structure": {"cell": {"a": 6.146}, "sites": [["Ru", "8c", 0.25, 0.25, 0.25], ["Hf", "4a", 0, 0, 0], ["Si", "4b", 0.5, 0.5, 0.5]], "relaxed_in": "r²SCAN", "starting_structure": "a calculated one from the Open Quantum Materials Database"}, "ground_state": {"method": "r²SCAN", "program": "our DFT code", "energy_above_hull_meV_per_atom": 0, "magnetic_order": "none"}, "notes_on_the_results": {"notes": ["Charges from +1 to −1 were calculated, in a supercell of 52 atoms whose images lie 9.7 Å apart. There, at one mean-value k-point, away from Γ, VASP relaxed ten defect structures with PBEsol, and then, with r²SCAN, the best at each charge that the defect held. A relaxation stops, often at its first step in the second functional, once it is predicted to gain under 4 meV more in the first or 8 meV in the second, and that gain is counted. One that runs out of steps may have up to 50 meV left. The size correction (after Kumagai and Oba) uses a static permittivity of 54. Across a direct gap of only 0.43 eV that permittivity may be too large, and so the correction too small.", "Aligned by the mean electrostatic potential, HSE06's valence-band top lies 0.17 eV below r²SCAN's, and its conduction-band bottom 0.32 eV above r²SCAN's, whose gap is 0.35 eV with the supercell's settings. These values leave out spin–orbit coupling, which narrows the ground state's gap by 0.04 eV. Unless it is said below, a deep level stays put while those edges move, so its depth changes by that edge's shift.", "The level (+1/0) is shallow: no deeper state of its electron was found by a search that began in PBEsol, and a hydrogen-like model with a calculated band mass of 0.6 free-electron masses binds it by under 0.01 eV.", "At a charge of +1, it has 8 Ru at 2.68 Å and 6 Hf at 3.08 Å, where Si had 8 Ru at 2.66 Å and 6 Hf at 3.07 Å.", "This method can miss carriers that trap themselves on low-spin Co in its oxides, so it may miss one on Ru here, and a shallow level may in truth be deep. At a charge of −1 the extra electrons spread widely from each of the search's usual starting structures that settled in PBEsol, whose conduction band lies too low. So four distorted starting structures were relaxed again at a k-point where that band lies 0.29 eV higher. None gave a settled structure with those electrons localised in the gap. A DX centre isn't ruled out."], "on_the_method": {"known_error": "Twenty donors' levels were 0.15 eV from measured ones on average, but the seven deeper than 0.1 eV were 0.4 off and the worst 1.4; formation energies were 0.5 eV off for Schottky and Frenkel pairs, nearly all in halides, and a like calculation of neutral oxygen vacancies was 0.8 eV off."}}, "run_times": {"this_property": ["Our DFT code, r²SCAN single point (4 atoms, 6×6×6 k-mesh): 5 s on 4 vCPUs (Intel Xeon).", "Our DFT code, HSE06 single point (4 atoms, 6×6×6 k-mesh): 8 s on 16 vCPUs (Intel Xeon).", "Our DFT code, r²SCAN single point with band energies (4 atoms, 7×7×7 k-mesh, bands at 4 k-points): 5 s on 4 vCPUs (Intel Xeon).", "Our DFT code, r²SCAN DFPT Γ-point phonons, permittivity and Born charges with their ground state (4 atoms, 9×9×9 k-mesh, 14×14×14 k-mesh for the density and further k-points of its own for the field's response): 35 s on 4 vCPUs (AMD EPYC).", "pydefect, finite-size charge corrections, 9 runs: 2 to 3 s each on 4 vCPUs (AMD EPYC), summing to 20 s.", "Its runs, timed or not, include those on the perfect crystal, and any on an element, but not those behind its hull of competing phases."]}}